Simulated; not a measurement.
{"material": "amorphous Fe₇₆B₁₆Y₈", "nominal_atomic_percent": {"B": 16.0, "Fe": 76.0, "Y": 8.0}, "how_its_cells_were_made": "The learned potential PET-OMat-S 1.0 cooled 4 melts of about 100 atoms (starting temperature 2600 to 3900 K) at 70 to 110 K/ps, with its pressure corrected to DFT's, to 45% of their starting temperature, and then to 300 K in a few ps. VASP, in r²SCAN at one k-point, with collinear spin from a ferromagnetic start, then relaxed each glass's atoms and volume at 0 K. So fast a quench leaves more disorder than a real glass has, and the composition may really crystallise or unmix.", "cell": "Number 3 of 4. One cell's values scatter about the glass's.", "atoms_in_the_cell": {"B": 16, "Fe": 76, "Y": 8}, "structure": {"method": "A learned potential's quench, relaxed in r²SCAN by VASP.", "cubic_cell_side_angstrom": 10.726, "positions_angstrom": {"B": [[6.78, 7.51, 2.1], [2.88, 4.75, 5.18], [4.45, 6.48, 8.75], [3.62, 2.41, 7.49], [7.65, 6.24, 7.47], [10.11, 1.84, 9.84], [10.06, 9.58, 6.74], [5.02, 4.16, 1.66], [3.56, 7.5, 9.96], [3.28, 1.81, 3.39], [1.11, 1.7, 5.84], [2.88, 6.78, 0.64], [1.89, 9.67, 2.51], [10.72, 6.25, 2.73], [6.23, 6.52, 3.45], [7.72, 4.89, 0.09]], "Fe": [[1.36, 1.25, 10.36], [7.32, 3.65, 1.79], [2.34, 9.83, 9.37], [8.58, 9.79, 8.11], [1.3, 7.57, 10.21], [0.39, 3.36, 0.21], [6.03, 4.34, 3.69], [2.82, 0.54, 1.37], [3.64, 5.72, 6.92], [9.31, 0.25, 0.2], [6.53, 5.67, 9.26], [0.2, 4.12, 3.09], [4.39, 5.51, 10.7], [8.73, 4.65, 6.7], [7.46, 6.0, 5.17], [1.72, 5.78, 3.84], [8.66, 3.95, 3.98], [7.8, 9.15, 1.49], [7.41, 8.35, 3.99], [7.17, 1.2, 0.93], [5.59, 7.79, 0.37], [1.68, 7.55, 2.16], [6.22, 10.3, 7.74], [8.97, 7.66, 6.64], [10.63, 0.09, 8.8], [7.46, 1.99, 3.39], [2.9, 7.89, 7.94], [2.43, 5.67, 9.28], [6.09, 4.9, 6.93], [5.17, 10.24, 5.25], [4.5, 4.03, 8.55], [0.73, 9.55, 0.59], [5.42, 1.61, 6.8], [0.35, 0.54, 2.05], [6.4, 10.59, 3.1], [4.59, 5.96, 4.7], [1.37, 10.15, 6.51], [6.32, 5.69, 1.37], [4.85, 8.93, 9.18], [10.2, 1.69, 4.16], [5.31, 10.25, 1.06], [9.48, 2.39, 1.92], [5.03, 2.06, 1.96], [9.44, 8.67, 10.0], [7.09, 3.11, 5.62], [3.82, 10.16, 7.28], [4.39, 3.56, 5.82], [7.04, 9.94, 10.05], [7.37, 7.88, 8.78], [5.29, 1.82, 4.37], [6.0, 3.57, 10.56], [3.25, 3.5, 0.59], [10.5, 3.53, 5.67], [8.83, 0.12, 2.74], [1.4, 5.34, 1.17], [7.92, 7.03, 0.28], [4.02, 6.22, 2.36], [10.69, 2.81, 8.15], [10.18, 7.38, 1.14], [0.41, 8.5, 8.12], [8.44, 6.51, 2.84], [10.16, 0.94, 6.63], [3.34, 8.86, 1.05], [2.25, 3.29, 9.13], [9.84, 5.93, 4.68], [5.15, 8.44, 2.97], [3.94, 10.59, 3.25], [3.21, 1.2, 5.66], [1.94, 1.19, 7.9], [9.44, 4.96, 1.37], [3.59, 3.92, 3.16], [2.08, 3.48, 6.78], [1.66, 2.51, 2.13], [8.67, 3.06, 10.57], [1.66, 0.5, 4.0], [1.9, 3.03, 4.5]], "Y": [[7.75, 2.06, 8.38], [4.49, 1.17, 9.69], [7.88, 0.12, 5.51], [5.7, 7.81, 6.56], [10.4, 8.79, 4.02], [0.89, 6.06, 6.7], [2.86, 8.37, 4.8], [9.76, 5.66, 9.29]]}}, "density": {"method": "The volume that VASP's r²SCAN gave after the learned potential's quench.", "known_error": "Against 31 measured amorphous metals it was 3% high on average, and its root-mean-square error in a change was 9%.", "g_per_cm3": 6.9}}